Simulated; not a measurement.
{"formula": "Sc2V4O9", "space_group": "P2/c", "property": "a calculation that gave no result", "of": {"calculation": "a slab", "settings": {"faces": 3, "most_electrons": 3000, "hybrid_electrons": 1650, "states": true, "thickness": 12, "hybrid": true}, "face": "(0 0 1)", "cut": "1 of 2"}, "method": {"name": "a slab, for the crystal as relaxed in r²SCAN+U (U = 1 eV on V)", "program": "dft"}, "notes": ["The remaining notes are on the crystal's structure and ground state.", "In our tests on oxides, the gap in r²SCAN with a U missed measured ones by 0.5 eV on average, and was about as often too wide as too narrow.", "r²SCAN+U can choose the wrong magnetic order, or give one to a crystal that really has none.", "With a U, an order of the d orbitals can distort a crystal far more than it really does."], "structure": {"cell": {"a": 8.897, "b": 5.155, "c": 16.529, "beta": 122.29}, "sites": [["Sc", "4g", 0.1063, 0.2486, 0.3553], ["Sc", "4g", 0.3924, 0.2433, 0.6449], ["V", "4g", 0.0667, 0.2545, 0.9857], ["V", "4g", 0.2337, 0.2461, 0.8147], ["V", "4g", 0.2696, 0.2568, 0.1856], ["V", "4g", 0.4326, 0.2577, 0.0156], ["O", "2e", 0, 0.9419, 0.25], ["O", "2f", 0.5, 0.435, 0.25], ["O", "4g", 0.022, 0.1009, 0.0824], ["O", "4g", 0.154, 0.407, 0.2496], ["O", "4g", 0.1589, 0.4402, 0.5832], ["O", "4g", 0.1862, 0.3856, 0.9193], ["O", "4g", 0.3137, 0.1106, 0.0835], ["O", "4g", 0.3431, 0.0496, 0.4197], ["O", "4g", 0.3452, 0.0936, 0.7521], ["O", "4g", 0.4835, 0.4138, 0.9164]], "relaxed_in": "r²SCAN+U (U = 1 eV on V)", "starting_structure": "a calculated one from the Alexandria database"}, "ground_state": {"method": "r²SCAN+U", "program": "dft", "energy_above_hull_meV_per_atom": 36, "magnetic_order": "antiferromagnetic"}, "notes_on_the_results": {"notes": ["The slab of (0 0 1) gave no values. A run needed more time or memory than it was given.", "The remaining notes are on the crystal's structure and ground state.", "The crystal's relaxation began in space group P-3c1 with 30 atoms in the primitive cell, and didn't keep that symmetry.", "Against the structure on which the magnetic orders were first compared, the lowest one's relaxation shifts atoms by up to 0.07 Å."]}, "run_times": {"this_calculation": ["The learned potential PET-OMat, first guess at the structure, which DFT may not use (120 atoms): 32 s on 4 vCPUs (AMD EPYC).", "The learned potential PET-OMat, screening and relaxations of candidate slabs, 4 runs: from 13 s (at most 96 atoms) to 4.4 min (at most 200 atoms, 2 faces) on 16 vCPUs, summing to 7.8 min.", "r²SCAN+U single point, with its SCF unconverged, 2 runs (240 atoms, 6 k-points, spin-polarised, cell with vacuum): 4.6 to 15 h each on 32 vCPUs (Intel Xeon).", "r²SCAN+U single point, out of memory (240 atoms, 6 k-points, spin-polarised, cell with vacuum): 39 s on 32 vCPUs (Intel Xeon).", "r²SCAN+U relaxation in a fixed cell, 6 runs (120 atoms, spin-polarised): from 7.5 min (18 k-points, 6 steps) to 38 min (4 k-points, cell with vacuum, 21 steps) on 16 vCPUs, summing to 1.9 h.", "r²SCAN+U relaxation in a fixed cell, 3 runs (spin-polarised, 6 steps): from 18 min (120 atoms, 48 k-points) to 51 min (240 atoms, 9 k-points, cell with vacuum) on 32 vCPUs (Intel Xeon), summing to 99 min.", "r²SCAN+U single point, 9 runs (120 atoms, spin-polarised): from 75 s (12 k-points) to 8.7 min (12 k-points, cell with vacuum) on 16 vCPUs, summing to 40 min.", "r²SCAN+U single point, 2 runs (240 atoms, 12 k-points, spin-polarised, cell with vacuum): 15 to 22 min each on 32 vCPUs (Intel Xeon).", "r²SCAN+U single point with band energies, 2 runs (240 atoms, 12 k-points, bands at 17 k-points, spin-polarised, cell with vacuum): 34 min each on 32 vCPUs (Intel Xeon).", "r²SCAN+U single point with band energies, 2 runs (120 atoms, bands at 1 k-point, spin-polarised): 1.9 min (4 k-points) and 2.0 min (8 k-points) on 16 vCPUs (Intel Xeon).", "HSE06 single point with band energies (120 atoms, 4 k-points, bands at 1 k-point, spin-polarised): 5.1 min on 32 vCPUs (Intel Xeon).", "HSE06 single point, with its SCF unconverged, 2 runs (120 atoms, 4 k-points, spin-polarised, cell with vacuum): 46 to 59 min each on 32 vCPUs (Intel Xeon).", "HSE06 single point, 2 runs (120 atoms, 4 k-points, spin-polarised, cell with vacuum): 6.6 to 10 h each on 32 vCPUs (Intel Xeon).", "Together these used 1393 vCPU-hours."]}}